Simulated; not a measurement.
{"formula": "C24H36F3NO2", "space_group": "P1", "property": "refractive index and optical absorption", "method": {"name": "r²SCAN+rVV10 by independent particles, moved to HSE06's gap, without excitons, local fields, phonons or spin–orbit coupling", "program": "dft", "known_error": "In our tests on three crystals of molecules or rare-gas atoms the refractive index was 6 to 9% too high, partly because their relaxed cells are denser than the measured ones."}, "notes": ["The onsets rest on HSE06's gap, which is too narrow in such crystals, and leave out excitons, which lower a real edge and so take back much of that error, or reverse it. In our two tests, that gap lay 0.3 and 0.4 eV above the measured edge of absorption.", "Coordinates of k are in the reciprocal axes of the conventional cell.", "The remaining notes are on the crystal's structure and ground state.", "In a crystal of molecules, the gap in r²SCAN+rVV10 was typically 35 to 45% narrower than by G₀W₀ in our tests."], "caution": "Some of these results are doubtful; see the notes after them.", "values": {"refractive_index_at_long_wavelengths": 1.61, "electronic_permittivity": 2.59, "refractive_index_at_589_nm": 1.63, "refractive_index_at_589_nm_by_polarisation": {"at 53° from a": 1.56, "at 29° from c": 1.65, "at 45° from a": 1.66}, "birefringence_at_long_wavelengths": 0.09, "birefringence_at_589_nm": 0.099, "abbe_number": 49, "onset_of_direct_absorption_at_1_per_μm_eV": 5.57, "onset_above_band_gap_eV": 0.22, "onset_of_direct_absorption_at_10_per_μm_eV": 5.98, "direct_absorption_at_589_nm_per_μm": 0, "efficiency_of_an_ideal_solar_cell_0.5_μm_thick_by_direct_absorption_percent": 0.0}, "structure": {"cell": {"a": 8.023, "b": 8.79, "c": 9.253, "alpha": 69.87, "beta": 73.8, "gamma": 62.84}, "sites": [["C", "1a", 0, 0, 0], ["C", "1a", 0.0026, 0.1772, 0.1464], ["C", "1a", 0.0646, 0.1174, 0.0113], ["C", "1a", 0.1632, 0.2491, 0.6126], ["C", "1a", 0.1774, 0.5338, 0.4], ["C", "1a", 0.1917, 0.1601, 0.4862], ["C", "1a", 0.2067, 0.1768, 0.8883], ["C", "1a", 0.2422, 0.395, 0.5504], ["C", "1a", 0.2495, 0.6786, 0.3637], ["C", "1a", 0.3532, 0.5504, 0.9191], ["C", "1a", 0.4451, 0.6782, 0.8154], ["C", "1a", 0.4588, 0.3153, 0.5242], ["C", "1a", 0.4642, 0.0459, 0.6979], ["C", "1a", 0.4649, 0.6048, 0.3492], ["C", "1a", 0.4934, 0.3737, 1.0008], ["C", "1a", 0.5004, 0.7562, 0.9096], ["C", "1a", 0.5348, 0.4543, 0.4911], ["C", "1a", 0.5341, 0.7474, 0.3269], ["C", "1a", 0.5875, 0.8904, 0.8172], ["C", "1a", 0.7869, 0.7983, 0.7311], ["C", "1a", 0.8149, 0.004, 0.2547], ["C", "1a", 0.8757, 0.9438, 0.121], ["C", "1a", 0.8799, 0.1202, 0.2678], ["C", "1a", 0.9506, 0.3265, 0.6682], ["H", "1a", 0.0232, 0.5926, 0.4091], ["H", "1a", 0.049, 0.952, 0.896], ["H", "1a", 0.0536, 0.268, 0.1562], ["H", "1a", 0.0917, 0.251, 0.4045], ["H", "1a", 0.1528, 0.3211, 0.8614], ["H", "1a", 0.1618, 0.0416, 0.5382], ["H", "1a", 0.1859, 0.7478, 0.457], ["H", "1a", 0.1962, 0.4658, 0.6413], ["H", "1a", 0.2028, 0.7779, 0.2568], ["H", "1a", 0.2326, 0.4705, 0.3032], ["H", "1a", 0.2399, 0.6139, 1.0046], ["H", "1a", 0.2842, 0.5269, 0.8471], ["H", "1a", 0.3326, 0.1241, 0.4179], ["H", "1a", 0.3327, 0.1289, 0.9414], ["H", "1a", 0.3461, 0.7862, 0.7388], ["H", "1a", 0.3744, 0.824, 0.9838], ["H", "1a", 0.4246, 0.2839, 0.0712], ["H", "1a", 0.4902, -0.0015, 0.5954], ["H", "1a", 0.4775, 0.8024, 0.4286], ["H", "1a", 0.4902, 0.8552, 0.2238], ["H", "1a", 0.5089, 0.2564, 0.4243], ["H", "1a", 0.4896, 0.5065, 0.5938], ["H", "1a", 0.5252, 0.5498, 0.247], ["H", "1a", 0.5637, 0.3877, 0.0781], ["H", "1a", 0.5693, 0.6083, 0.7408], ["H", "1a", 0.6049, 0.3088, 0.9156], ["H", "1a", 0.6003, 0.6518, 0.9869], ["H", "1a", 0.6479, 0.0524, 0.8703], ["H", "1a", 0.6895, 0.3929, 0.4746], ["H", "1a", 0.6887, 0.6928, 0.3147], ["H", "1a", 0.7196, 0.9584, 0.3491], ["H", "1a", 0.8262, 0.8534, 0.1095], ["H", "1a", 0.8371, 0.1639, 0.3736], ["H", "1a", 0.8796, 0.4333, 0.5744], ["H", "1a", 0.8939, 0.2257, 0.6996], ["H", "1a", 0.9144, 0.3808, 0.7676], ["O", "1a", 0.5374, 0.1787, 0.6558], ["O", "1a", 0.6205, 0.949, 0.927], ["N", "1a", 0.2627, 0.1137, 0.7472], ["F", "1a", 0.7823, 0.7523, 0.608], ["F", "1a", 0.8867, 0.9, 0.6778], ["F", "1a", 0.8908, 0.6493, 0.8275]], "relaxed_in": "r²SCAN+rVV10", "starting_structure": "a measured one from the Crystallography Open Database"}, "ground_state": {"method": "r²SCAN+rVV10", "program": "dft", "energy_above_hull_meV_per_atom": 149, "magnetic_order": "none"}, "notes_on_the_results": {"notes": ["Every transition is moved up by 1.08 eV, which makes the least direct gap 5.38 eV, as in HSE06. The band gap in HSE06 is 5.34 eV, and without phonons nothing is absorbed between the two.", "The transition across r²SCAN+rVV10's least direct gap, at the zone-boundary point k = (0.5, 0.5, 0.5), is forbidden or nearly so: its Kane energy 2|p|²/m is under 0.01 eV. The first transition at that point whose mean Kane energy is 1 eV or more lies 0.57 eV higher.", "Some polarisation reaches 1 per μm at 5.55 eV, but from 5.63 to 5.91 eV none does, and only at 7.01 eV do they all. The first polarisation lies at 37° from b and the last at 52° from b, 55° apart. In between, the strongest absorption falls back to 0.00 per μm, at 5.76 eV.", "Up to 12 eV, the mean ε₂, smoothed by 0.1 eV, has a peak of 2.7 at 6.4 eV.", "A weaker band lies below the main absorption, and the onset at 1 per μm may be either's.", "The remaining notes are on the crystal's structure and ground state.", "Its volume ends 9% smaller than in the measured structure from which it began. The calculation leaves out thermal and zero-point expansion."]}, "run_times": {"this_property": ["HSE06 single point with band energies (66 atoms, 12 k-points, bands at 6 k-points): 39 s on 16 vCPUs (AMD EPYC).", "r²SCAN+rVV10 single point with independent-particle optics (66 atoms, 48 k-points, 228 bands, k·p interpolation between the k-points): 89 s on 16 vCPUs (AMD EPYC).", "r²SCAN+rVV10 single point with independent-particle optics (66 atoms, 48 k-points, 1 k-point for the optics, 94 empty bands): 57 s on 16 vCPUs (AMD EPYC).", "Together these used 49 vCPU-minutes."]}}